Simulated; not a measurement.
{"material": "amorphous SiO₂/largely crystalline HfO₂ with an oxide layer of Tm, at 10.9×10¹⁴ cations/cm²", "family": "thinner and thicker dipole layers between amorphous silica and largely crystalline hafnia", "design": {"dopant": "Tm", "codopant": null, "share": 50, "cations": 12}, "added_cations_1e14_per_cm2": {"Tm": 10.88}, "method": "Learned potentials made this structure. NEP89 quenched the two films, and PET-MAD relaxed them, and then, with every mass set to 25 u, melted the middle of the stack at 5000 K, held it at 3200 K for 4.5 ps, cooled it to 1400 K in 9 ps and then to 100 K, and relaxed it. r²SCAN in our DFT code at 500 eV (PAW, Γ point, dipole correction) then relaxed it for up to 12 steps, towards 0.12 eV/Å. Atoms tagged 0 stayed where the potentials put them, and those tagged 2 moved as one body. The undoped stacks' and crystalline oxides' values were calculated beforehand in our DFT code, with the same PAW files. A threshold shift is the vacuum step of a blank, which is the same stack with a layer of HfO₂, less this stack's. The learned potential is poor for open 4f shells, so it melted Lu in place of Tm, and only the DFT relaxation tells the two apart. There Tm is trivalent, with its 4f electrons held in the core, so their levels are left out of the gap. The blank's layer has as many cations as this one. What HSE06 adds to the blank is taken from a blank with eight. No cell was tested for whether bonds still join the silica to the hafnia.", "check_against_measurements": "At this dose the method failed its check. With La, Al and Y, mean shifts from the blank were 0.37 V off, where predicting no shift gives 0.29, though the three came out in the measured order. From the stack with no layer, which wasn't the check's zero, they were 0.20 V off. The measured values were interpolated or scaled from other doses, and the other elements and quantities are unchecked at this one. No measured shift was compared for Tm.", "limits": "There is no silicon channel, gate metal or fixed charge, and the layer was put at the interface by hand. The potentials have no explicit long-range electrostatics. PET-MAD's energies favour large dipoles more than r²SCAN's do, so it probably exaggerates differences between layers. The slab's free faces can set its gap. The melt's height is fixed by an assumed volume for each oxide, which the added thickness mostly repeats.", "note": "This is one small glass. Its step scatters from glass to glass by 0.6 to 1.2 V, depending on the layer, so only the mean of many is a prediction. A state's shares are as our DFT code divides it among the atoms, and another division would give other shares.", "caution": "Some of these results are doubtful; see the notes after them.", "zero_of_the_shifts": "The blank only adds HfO₂ to HfO₂, which should shift nothing, yet its vacuum step lies 0.41 ± 0.05 V from that of the stack with no layer, for an unknown cause. So the zero of these shifts is unsure by about that much, and those from the blank were mostly more negative than the measured ones. This layer's mean shift is negative from the blank and positive from the stack with no layer, so the calculation doesn't show which way it moves a threshold.", "threshold_shift_of_all_cells_V": {"mean": -0.392, "standard_error": 0.08, "cells": 128, "mean_from_the_stack_with_no_layer": 0.018}, "r2SCAN": {"vacuum_step_hafnia_less_silica_eV": -1.736, "slab_gap_eV": 4.336, "highest_filled_state_shares": {"Si": 0.02, "O": 0.94, "Hf": 0.0, "Tm": 0.03}, "lowest_empty_state_shares": {"Si": 0.0, "O": 0.41, "Hf": 0.58, "Tm": 0.01}, "threshold_shift_V": -0.2, "largest_force_left_eV_per_angstrom": 0.104, "dopants": {"Tm": {"effective_coordination_number": 5.28, "oxygen_bond_angstrom": 2.211, "share_of_its_oxygens_on_Si": 0.56, "share_of_its_oxygens_on_Hf": 0.41}}, "Si_O_Si_bridges": 38, "oxygens_on_one_Si": 20, "O_O_bonds": 0}, "structure_from_the_learned_potentials": {"cell_angstrom": [10.5, 10.5, 31.0], "elements": "Si O Si Si Si O O Si O O Si O O O O O Si O Si O O O O Si O Si Si O O O O Si O O O Si Si Si O O O Si Si Si Si O Si O O O O O O Si O O Si O O O O O O O O O Si O O Si O O Hf Hf O O O O Hf O Hf O O O O O O O Hf O O O O Hf Hf O O O Hf Hf O O Hf Hf O O O Hf O O O O O O O Hf Hf O Hf O O O O O O O O Hf O Hf O Hf Hf O O Hf O Hf O Hf O Hf Hf O Tm Tm Tm O O O Tm Tm O O Tm Tm O Tm Tm O O O O O Tm Tm Tm O O O O O O O", "tags": "000101000001100001110101011000110100001110110110101011000011010011101011212221211122111211212222122122212211221122212211112211121211211221221111111111111111111111111111111111", "positions_angstrom": [[4.517, 4.554, 6.435], [3.075, 4.313, 7.128], [4.161, 9.939, 6.452], [0.596, 7.74, 14.627], [8.043, 7.101, 6.518], [4.169, 0.43, 10.54], [4.951, 3.144, 5.778], [3.866, 0.668, 8.933], [1.1, 3.578, 8.795], [8.564, 9.489, 8.883], [5.426, 1.963, 6.795], [7.274, 6.422, 14.325], [10.494, 0.77, 12.325], [9.339, 2.092, 8.523], [1.422, 2.11, 6.688], [8.844, 5.83, 5.921], [1.598, 0.598, 7.268], [7.084, 8.357, 10.798], [3.638, 9.586, 11.498], [7.726, 0.361, 11.06], [9.036, 8.365, 6.58], [6.666, 2.945, 11.752], [6.899, 2.22, 7.361], [1.669, 5.099, 14.727], [2.257, 0.732, 8.747], [8.283, 6.379, 15.561], [8.304, 9.451, 10.495], [7.51, 6.721, 8.015], [4.508, 1.939, 8.149], [8.569, 0.456, 6.626], [1.197, 8.245, 16.094], [2.598, 9.034, 16.411], [5.689, 4.797, 7.542], [5.058, 6.639, 16.181], [2.621, 10.382, 6.233], [6.006, 6.187, 8.314], [9.541, 4.578, 6.637], [8.461, 1.982, 7.142], [5.632, 6.719, 12.378], [5.767, 6.206, 9.901], [9.75, 9.046, 11.188], [9.264, 9.726, 7.416], [9.476, 3.772, 14.723], [4.161, 3.248, 14.406], [1.624, 3.633, 7.242], [2.016, 9.564, 11.587], [0.422, 9.759, 12.138], [5.227, 0.574, 5.98], [4.189, 2.664, 15.938], [0.638, 4.596, 6.377], [9.693, 3.465, 10.696], [5.017, 7.252, 7.593], [0.445, 8.891, 13.542], [5.712, 7.469, 10.945], [9.304, 4.631, 8.27], [4.519, 5.859, 5.444], [5.155, 7.275, 5.967], [0.322, 10.137, 7.461], [1.603, 6.602, 14.056], [4.324, 8.316, 10.728], [6.736, 7.377, 5.583], [2.92, 4.26, 14.137], [4.384, 8.617, 5.545], [4.37, 9.854, 8.092], [6.217, 9.488, 15.352], [7.156, 0.872, 13.852], [7.468, 0.152, 15.258], [8.979, 3.137, 6.12], [5.468, 4.226, 14.4], [10.008, 3.449, 9.155], [4.52, 9.772, 12.855], [7.234, 1.262, 16.513], [3.644, 2.922, 24.036], [1.863, 6.483, 21.436], [8.887, 1.512, 23.551], [3.646, 1.55, 25.51], [1.896, 4.04, 23.734], [1.794, 7.701, 19.825], [0.145, 2.926, 24.031], [7.109, 0.087, 21.813], [5.362, 1.224, 21.502], [3.685, 2.665, 21.886], [5.392, 1.512, 23.55], [3.641, 6.81, 25.481], [1.97, 10.398, 19.822], [3.639, 8.828, 15.195], [0.155, 7.88, 21.882], [1.899, 9.297, 23.722], [3.673, 3.921, 20.053], [2.09, 2.487, 19.833], [7.144, 4.371, 25.555], [10.471, 2.645, 18.409], [3.64, 4.368, 25.556], [0.147, 8.18, 24.002], [5.392, 5.518, 25.12], [8.892, 4.037, 23.739], [0.131, 9.812, 18.236], [3.65, 9.606, 25.54], [8.897, 0.256, 25.128], [7.22, 9.125, 20.296], [5.392, 4.038, 23.744], [0.146, 4.371, 25.549], [7.147, 8.177, 24.006], [2.018, 1.216, 21.466], [0.143, 6.81, 25.474], [5.39, 6.765, 23.528], [3.684, 0.097, 21.692], [8.934, 6.419, 21.37], [5.401, 9.295, 23.725], [1.896, 6.77, 23.524], [3.279, 8.331, 17.746], [3.723, 4.658, 18.118], [7.141, 1.552, 25.512], [0.148, 9.608, 25.54], [0.146, 1.551, 25.501], [8.811, 1.195, 21.437], [3.648, 8.178, 24.004], [7.141, 6.811, 25.483], [7.07, 3.81, 20.089], [5.543, 10.365, 19.903], [0.002, 2.649, 21.692], [7.951, 1.92, 19.513], [8.888, 6.767, 23.525], [7.151, 9.607, 25.545], [7.121, 2.665, 21.843], [3.594, 5.356, 21.513], [8.958, 7.716, 19.802], [1.896, 5.518, 25.113], [8.921, 4.622, 19.708], [7.141, 2.924, 24.037], [7.128, 7.837, 21.858], [5.424, 6.47, 21.37], [8.894, 5.518, 25.115], [0.141, 5.347, 21.573], [5.451, 4.994, 19.94], [5.399, 0.256, 25.129], [1.9, 1.514, 23.549], [0.259, 3.805, 20.068], [8.896, 9.295, 23.723], [1.899, 0.256, 25.126], [3.686, 7.838, 21.819], [0.218, 9.185, 20.236], [6.204, 1.092, 18.298], [5.222, 2.394, 19.761], [5.622, 8.354, 17.384], [5.869, 1.098, 12.143], [9.077, 8.804, 17.258], [9.643, 2.43, 15.547], [8.512, 3.723, 13.45], [7.707, 7.12, 16.876], [2.38, 6.252, 17.955], [1.347, 1.036, 18.1], [5.529, 7.761, 19.679], [1.795, 5.089, 19.711], [3.669, 9.083, 20.084], [8.853, 2.088, 11.974], [1.636, 5.303, 16.309], [5.359, 7.694, 14.31], [8.67, 2.849, 17.343], [2.362, 0.143, 16.415], [8.729, 4.794, 15.877], [4.838, 0.084, 17.341], [0.252, 0.162, 21.682], [9.684, 7.161, 15.208], [6.732, 4.742, 12.819], [5.26, 4.538, 16.709], [4.327, 0.443, 15.235], [4.264, 1.922, 13.5], [0.352, 4.37, 14.183], [8.836, 9.91, 15.561], [7.226, 5.361, 21.555], [6.703, 3.541, 17.914], [7.27, 9.594, 18.2], [8.933, 10.157, 20.183]]}, "structure_after_r2SCAN": {"cell_angstrom": [10.5, 10.5, 31.0], "elements": "Si O Si Si Si O O Si O O Si O O O O O Si O Si O O O O Si O Si Si O O O O Si O O O Si Si Si O O O Si Si Si Si O Si O O O O O O Si O O Si O O O O O O O O O Si O O Si O O Hf Hf O O O O Hf O Hf O O O O O O O Hf O O O O Hf Hf O O O Hf Hf O O Hf Hf O O O Hf O O O O O O O Hf Hf O Hf O O O O O O O O Hf O Hf O Hf Hf O O Hf O Hf O Hf O Hf Hf O Tm Tm Tm O O O Tm Tm O O Tm Tm O Tm Tm O O O O O Tm Tm Tm O O O O O O O", "tags": "000101000001100001110101011000110100001110110110101011000011010011101011212221211122111211212222122122212211221122212211112211121211211221221111111111111111111111111111111111", "positions_angstrom": [[4.517, 4.554, 6.435], [3.075, 4.313, 7.128], [4.161, 9.939, 6.452], [0.798, 7.871, 14.597], [8.043, 7.101, 6.518], [4.222, 0.481, 10.523], [4.951, 3.144, 5.778], [3.866, 0.668, 8.933], [1.1, 3.578, 8.795], [8.564, 9.489, 8.883], [5.426, 1.963, 6.795], [7.47, 6.581, 14.227], [10.629, 0.836, 12.288], [9.339, 2.092, 8.523], [1.422, 2.11, 6.688], [8.844, 5.83, 5.921], [1.598, 0.598, 7.268], [7.157, 8.39, 10.811], [3.727, 9.638, 11.483], [7.814, 0.405, 11.043], [9.036, 8.365, 6.58], [6.793, 3.041, 11.682], [6.899, 2.22, 7.361], [1.839, 5.244, 14.631], [2.257, 0.732, 8.747], [8.458, 6.537, 15.48], [8.374, 9.486, 10.496], [7.51, 6.721, 8.015], [4.508, 1.939, 8.149], [8.569, 0.456, 6.626], [1.421, 8.37, 16.062], [2.806, 9.206, 16.345], [5.689, 4.797, 7.542], [5.179, 6.787, 16.124], [2.621, 10.382, 6.233], [6.006, 6.187, 8.314], [9.541, 4.578, 6.637], [8.461, 1.982, 7.142], [5.692, 6.8, 12.352], [5.808, 6.233, 9.908], [9.831, 9.103, 11.178], [9.264, 9.726, 7.416], [9.657, 3.948, 14.631], [4.325, 3.401, 14.291], [1.624, 3.633, 7.242], [2.112, 9.603, 11.544], [0.527, 9.822, 12.092], [5.227, 0.574, 5.98], [4.39, 2.831, 15.823], [0.638, 4.596, 6.377], [9.721, 3.479, 10.699], [5.017, 7.252, 7.593], [0.584, 9.002, 13.514], [5.772, 7.528, 10.915], [9.304, 4.631, 8.27], [4.519, 5.859, 5.444], [5.155, 7.275, 5.967], [0.322, 10.137, 7.461], [1.827, 6.766, 14.007], [4.394, 8.375, 10.689], [6.736, 7.377, 5.583], [3.053, 4.37, 14.02], [4.384, 8.617, 5.545], [4.37, 9.854, 8.092], [6.413, 9.651, 15.244], [7.33, 1.028, 13.73], [7.66, 0.308, 15.14], [8.979, 3.137, 6.12], [5.615, 4.399, 14.256], [10.008, 3.449, 9.155], [4.645, 9.859, 12.807], [7.438, 1.439, 16.373], [3.877, 3.083, 23.899], [2.096, 6.659, 21.294], [9.12, 1.672, 23.414], [3.879, 1.711, 25.373], [2.129, 4.201, 23.597], [2.013, 7.874, 19.685], [0.378, 3.087, 23.894], [7.337, 0.252, 21.686], [5.588, 1.388, 21.373], [3.919, 2.837, 21.758], [5.625, 1.673, 23.413], [3.874, 6.971, 25.344], [2.198, 10.585, 19.688], [3.857, 8.976, 15.153], [0.379, 8.054, 21.743], [2.132, 9.458, 23.585], [3.912, 4.09, 19.931], [2.32, 2.671, 19.707], [7.377, 4.532, 25.418], [10.689, 2.82, 18.312], [3.874, 4.529, 25.419], [0.38, 8.341, 23.865], [5.625, 5.679, 24.983], [9.126, 4.198, 23.602], [0.342, 10.022, 18.11], [3.883, 9.767, 25.403], [9.13, 0.417, 24.991], [7.448, 9.303, 20.17], [5.625, 4.199, 23.607], [0.379, 4.531, 25.412], [7.38, 8.338, 23.869], [2.249, 1.392, 21.332], [0.376, 6.971, 25.337], [5.623, 6.926, 23.391], [3.908, 0.269, 21.565], [9.172, 6.596, 21.218], [5.634, 9.456, 23.588], [2.129, 6.931, 23.387], [3.508, 8.551, 17.683], [3.985, 4.788, 17.992], [7.374, 1.713, 25.374], [0.381, 9.769, 25.403], [0.379, 1.712, 25.364], [9.037, 1.361, 21.303], [3.881, 8.339, 23.867], [7.374, 6.971, 25.346], [7.313, 3.984, 19.976], [5.772, 10.53, 19.784], [0.24, 2.821, 21.561], [8.19, 2.085, 19.397], [9.121, 6.928, 23.388], [7.384, 9.768, 25.408], [7.35, 2.832, 21.718], [3.822, 5.53, 21.383], [9.207, 7.884, 19.634], [2.129, 5.679, 24.976], [9.158, 4.798, 19.564], [7.374, 3.085, 23.9], [7.372, 8.002, 21.72], [5.661, 6.639, 21.239], [9.127, 5.679, 24.978], [0.376, 5.522, 21.436], [5.689, 5.156, 19.84], [5.632, 0.417, 24.992], [2.133, 1.675, 23.412], [0.504, 3.988, 19.945], [9.129, 9.456, 23.586], [2.132, 0.417, 24.989], [3.912, 8.006, 21.687], [0.456, 9.37, 20.097], [6.433, 1.262, 18.176], [5.445, 2.556, 19.642], [5.834, 8.527, 17.287], [5.954, 1.206, 12.014], [9.304, 8.948, 17.153], [9.901, 2.618, 15.452], [8.642, 3.85, 13.406], [7.858, 7.282, 16.781], [2.675, 6.41, 17.794], [1.578, 1.242, 17.966], [5.754, 7.925, 19.55], [2.045, 5.272, 19.572], [3.894, 9.26, 19.954], [8.943, 2.106, 12.04], [1.818, 5.392, 16.221], [5.528, 7.829, 14.235], [8.895, 3.031, 17.247], [2.564, 0.308, 16.286], [8.896, 4.952, 15.798], [5.06, 0.268, 17.235], [0.494, 0.334, 21.547], [9.888, 7.305, 15.201], [6.916, 4.878, 12.669], [5.512, 4.682, 16.563], [4.524, 0.601, 15.128], [4.422, 2.068, 13.394], [0.482, 4.614, 14.046], [9.024, 10.059, 15.447], [7.474, 5.534, 21.428], [6.919, 3.685, 17.822], [7.495, 9.777, 18.078], [9.163, 10.313, 20.079]]}, "notes_on_the_results": {"known_limit": "Where our DFT code holds a lanthanide's 4f shell in the core, it uses pslibrary's PAW files with an added f projector. That projector was set by agreement with VASP, so a repeat in VASP isn't wholly independent. "}, "run_times": ["melt and quench of 2 cells with the learned potential PET-MAD, 64 runs (174 atoms): 3,238 to 5,021 s each on 4 vCPUs (AMD EPYC).", "r²SCAN relaxation in our DFT code, 128 runs (174 atoms): 156 to 1,093 s each on 16 vCPUs (AMD EPYC, Intel Xeon).", "HSE06 single point in our DFT code, 4 runs (174 atoms): 609 to 1,750 s each on 16 vCPUs (AMD EPYC, Intel Xeon)."]}